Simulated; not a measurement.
{"material": "amorphous Ta₆₇Bi₂₁Al₆W₆ oxide", "nominal_atomic_percent": {"Al": 1.84, "Bi": 6.44, "O": 69.33, "Ta": 20.55, "W": 1.84}, "how_its_cells_were_made": "The learned potential PET-MAD-S 1.6 cooled 6 melts of about 98 atoms (starting temperature 3900 to 4300 K) at 87 to 94 K/ps, with its pressure corrected to DFT's, to 45% of their starting temperature, and then to 300 K in a few ps. VASP, in r²SCAN+rVV10 without spin, then relaxed each glass's atoms and volume at 0 K. Springs kept the hot anions from pairing. So fast a quench leaves more disorder than a real glass has, and the composition may really crystallise or unmix.", "cell": "Number 4 of 6. One cell's values scatter about the glass's.", "atoms_in_the_cell": {"Al": 2, "Bi": 6, "O": 68, "Ta": 20, "W": 2}, "structure": {"method": "A learned potential's quench, last relaxed in r²SCAN+rVV10 by our DFT code.", "cubic_cell_side_angstrom": 11.108, "positions_angstrom": {"Al": [[6.05, 10.86, 6.24], [11.06, 10.46, 8.1]], "Bi": [[3.21, 1.4, 4.81], [4.58, 6.28, 10.49], [7.01, 3.19, 5.14], [11.01, 10.29, 1.77], [7.6, 7.81, 1.47], [0.98, 5.3, 9.3]], "O": [[2.41, 5.74, 0.33], [2.93, 1.86, 8.85], [10.39, 5.37, 10.91], [10.14, 10.17, 6.32], [6.3, 4.75, 10.54], [5.75, 9.13, 6.55], [3.33, 5.29, 8.81], [8.48, 3.58, 10.2], [3.31, 0.16, 10.83], [6.9, 2.86, 1.37], [1.73, 3.76, 7.37], [7.84, 1.65, 3.75], [10.76, 6.02, 6.2], [3.91, 10.1, 8.62], [8.28, 5.41, 1.22], [5.58, 0.14, 4.6], [2.45, 5.75, 5.9], [3.95, 3.2, 5.75], [0.69, 4.11, 1.58], [2.74, 2.7, 3.13], [10.06, 0.77, 8.3], [0.07, 7.11, 1.47], [1.21, 9.36, 7.43], [7.46, 10.22, 8.87], [3.18, 7.89, 7.88], [5.16, 0.85, 7.25], [1.38, 1.34, 6.08], [8.79, 1.23, 10.93], [2.76, 10.07, 5.17], [4.9, 6.19, 6.48], [4.46, 4.42, 1.5], [7.96, 7.26, 10.47], [7.3, 0.19, 1.53], [8.23, 10.08, 3.82], [0.47, 0.83, 0.59], [6.55, 9.29, 0.27], [1.02, 7.86, 4.68], [4.76, 10.61, 1.97], [2.17, 5.53, 3.17], [9.84, 1.9, 5.52], [10.47, 5.77, 3.51], [2.55, 2.83, 0.32], [0.07, 10.61, 4.23], [5.27, 3.85, 7.9], [9.9, 9.23, 8.63], [2.16, 10.84, 2.25], [6.16, 8.69, 3.1], [7.81, 2.35, 8.08], [9.29, 9.64, 0.27], [1.34, 7.48, 9.76], [8.32, 7.67, 6.83], [7.72, 5.14, 8.34], [1.25, 10.91, 9.25], [10.14, 3.58, 7.66], [0.69, 3.9, 4.86], [9.8, 0.74, 2.7], [5.92, 6.56, 1.37], [0.24, 2.71, 9.79], [1.44, 9.4, 0.13], [9.93, 6.14, 8.7], [6.52, 4.48, 3.54], [7.83, 10.92, 6.24], [8.33, 4.73, 5.66], [3.6, 8.56, 10.7], [2.86, 8.3, 1.97], [9.47, 3.37, 2.15], [5.79, 1.79, 9.87], [5.74, 7.42, 8.83]], "Ta": [[7.83, 10.5, 10.78], [8.62, 5.61, 10.1], [1.01, 5.91, 4.64], [1.6, 1.57, 10.47], [3.47, 4.56, 7.0], [1.1, 9.53, 5.48], [9.51, 2.37, 9.05], [8.54, 9.46, 7.45], [9.06, 5.87, 6.95], [9.39, 0.26, 4.67], [2.31, 9.23, 9.3], [1.66, 7.47, 0.69], [0.3, 2.86, 6.28], [6.33, 4.66, 1.71], [10.24, 5.09, 1.79], [8.47, 1.86, 1.73], [2.59, 4.04, 1.92], [6.58, 3.42, 9.09], [4.4, 0.81, 8.96], [6.46, 10.44, 3.12]], "W": [[3.29, 10.0, 1.2], [4.87, 7.74, 7.34]]}}, "density": {"method": "The volume that VASP's r²SCAN+rVV10 gave after the learned potential's quench.", "known_error": "It was 4% from the measured density (root mean square) in 45 oxide glasses and dense films.", "g_per_cm3": 7.73}, "thermal_conductivity": {"method": "Calculated by the harmonic theory of Allen and Feldman, in r²SCAN+rVV10 without spin, by our plane-wave PAW DFT code. That relaxed the cell's atoms again at its volume, to 0.003 eV/Å, and found its force constants by perturbation theory, at 500 eV and Γ. They were interpolated to 4×4×4 wavevectors, with the long-ranged forces of the Born charges. A mode's diffusivity sums its couplings to the others by the heat flux, and we gave that sum's delta function a Gaussian's standard deviation of 1.1 meV, which is four spacings of the lower half of the modes. The modes have Bose–Einstein statistics, and the structure is frozen at every temperature. Anharmonicity, the long free paths of sound waves, any electrons' heat and a film's interfaces are left out.", "known_error": "It usually reads low, and it failed its check on films. For about 55 bulk oxide glasses at room temperature, it gave a median 0.8 of the measured value, and 0.65 to 1.1 for eight in ten. About a quarter of those were measured as diffusivities, which we multiplied by our own heat capacities. For 19 oxide and nitride films the median was 0.8 too, but that range was 0.5 to 1.6, and it predicted the changes between one laboratory's films no better than assuming none. In–Zn and In–Ga–Zn oxides read 0.45 to 0.75, and no oxide of Hf or Zr could be checked. Other temperatures are nearly unchecked, and the cold values can be much lower still, as Si₃N₄'s was at 100 K.", "at_300_k_w_per_m_k": 0.64, "along_x_y_and_z_at_300_k_w_per_m_k": [0.665, 0.632, 0.623], "by_temperature_w_per_m_k": {"100 K": 0.332, "150 K": 0.447, "200 K": 0.531, "250 K": 0.593, "300 K": 0.64, "400 K": 0.701, "500 K": 0.737, "600 K": 0.759}}, "dielectric_response": {"method": "Perturbation theory in r²SCAN+rVV10 by our DFT code, on a shifted 2×2×2 mesh, with the ions' part from the harmonic modes at Γ. One soft mode can dominate that part in a cell.", "known_error": "These weren't themselves checked against measurements. In 356 oxide cells both constants were a median 2% above those of a method in VASP, whose static constant erred by about 25% against measured oxides. That one was 1.6 to 1.8 times too high for five of nine films with much La or Zr, and only 0.4 to 0.6 of the four highest measured constants, those of Nb₂O₅, SrTa₂O₆, LaLuO₃ and a bismuth borate.", "electronic_dielectric_constant": 4.44, "static_dielectric_constant": 28.0, "mean_born_charges_e": {"Al": 3.25, "Bi": 4.56, "O": -2.43, "Ta": 6.06, "W": 5.07}}, "run_times": ["r²SCAN+rVV10 relaxation, perturbation theory with a field and Allen–Feldman sums in our DFT code (98 atoms): 568 s on 16 vCPUs (AMD EPYC)."]}